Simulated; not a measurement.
{"formula": "Mn2O3F", "space_group": "Cmcm", "property": "magnetic ordering temperature, exchange couplings and magnons", "method": {"name": "r²SCAN+U (U = 1.7 eV on Mn) fit to collinear orders' energies, with a classical Monte Carlo", "program": "The DFT code and UppASD 6.0.2", "known_error": "On oxides and fluorides with a U it was mostly too low, and came within a quarter of the measured ordering temperature for 7 of 9 in our first test but only 1 of 11 in a second, where it gave 0.1 to 2 times the measured one, and it was far too high for a ferromagnetic iodide."}, "notes": ["The couplings are from the energies of collinear orders, with the relaxed crystal held. 25 runs were made, in cells of up to 24 atoms. The k-meshes have 75 to 150 points.", "The Curie–Weiss temperature is much rougher than an ordering temperature, and can have the wrong sign where couplings compete.", "A coupling's neighbours are the number of such pairs that an atom of its first site has, on average.", "With a U the couplings and magnons may still be too strong. Classical spins order too low, which can hide that in the temperature.", "An element's sites are numbered as they come in the structure.", "The remaining notes are on the crystal's structure and ground state.", "In our tests on oxides, the gap in r²SCAN with a U missed measured ones by 0.5 eV on average, and was about as often too wide as too narrow.", "r²SCAN+U can choose the wrong magnetic order, or give one to a crystal that really has none."], "caution": "Some of these results are doubtful; see the notes after them.", "values": {"curie_temperature_K": 128, "mean_field_temperature_K": 170, "curie_weiss_temperature_K": 169, "model_keeps_the_order": true, "magnon_bandwidth_meV": 38, "spin_wave_stiffness_meV_Å2": 48, "exchange_stiffness_pJ_per_m": 2.3, "mean_spins_with_what_they_induce_μB": {"Mn1": 4.0, "Mn2": 3.0}, "chief_couplings": [{"pair": "Mn1–Mn1", "distance_Å": 2.96, "neighbours": 2, "J_meV": 9.9}, {"pair": "Mn1–Mn1", "distance_Å": 6.25, "neighbours": 2, "J_meV": 0.49}, {"pair": "Mn1–Mn2", "distance_Å": 3.42, "neighbours": 2, "J_meV": 3.6}, {"pair": "Mn1–Mn2", "distance_Å": 3.46, "neighbours": 4, "J_meV": 3.1}, {"pair": "Mn1–Mn2", "distance_Å": 3.7, "neighbours": 2, "J_meV": 4.9}, {"pair": "Mn1–Mn2", "distance_Å": 5.41, "neighbours": 2, "J_meV": 0.45}, {"pair": "Mn1–Mn2", "distance_Å": 5.43, "neighbours": 4, "J_meV": 0.33}, {"pair": "Mn1–Mn2", "distance_Å": 5.59, "neighbours": 2, "J_meV": 0.28}, {"pair": "Mn2–Mn2", "distance_Å": 4.5, "neighbours": 4, "J_meV": 0.34}, {"pair": "Mn2–Mn2", "distance_Å": 5.92, "neighbours": 2, "J_meV": -0.7}, {"pair": "Mn2–Mn2", "distance_Å": 6.25, "neighbours": 2, "J_meV": -0.7}]}, "structure": {"cell": {"a": 6.249, "b": 6.478, "c": 5.918}, "sites": [["Mn", "4a", 0, 0, 0], ["Mn", "4c", 0, 0.4762, 0.25], ["O", "4c", 0, 0.1882, 0.25], ["O", "8e", 0.3081, 0, 0], ["F", "4c", 0, 0.7751, 0.25]], "relaxed_in": "r²SCAN+U (U = 1.7 eV on Mn)", "starting_structure": "a calculated one from the Materials Project"}, "ground_state": {"method": "r²SCAN+U", "program": "dft", "energy_above_hull_meV_per_atom": 41, "magnetic_order": "ferromagnetic"}, "notes_on_the_results": {"notes": ["They are fitted to E = −Σ J e·e over pairs of unit vectors, so a positive J favours parallel spins. There are 16 couplings, out to 6.2 Å, which take in those of longer bonds. Of the couplings, 5 are too small to tell from none, and taken as none. The fit has no separate term for one bond within that reach, at 5.58 Å, so its coupling is either missing or taken in by others. The fit misses the energies by 0.23 meV per spin, where those energies span 32 meV per spin. With only 7 of the couplings it misses by 0.61, so the others may be standing in for something else, and the results are rough.", "All of one atom's couplings add up to: Mn1 +53.1, Mn2 +30.8 meV.", "In the model this order is stable against every small turn, so no spiral, canting or other order lies lower.", "The magnons are from linear spin-wave theory without anisotropy. Their stiffness is the geometric mean of three principal values that run from 38 to 57 meV Å².", "With the same couplings, quantum spins that all had one S would have mean-field and Curie–Weiss temperatures (S + 1)/S times as large as these classical ones. But the model's moments differ in size, and if the real spins do too, no such factor holds.", "The remaining notes are on the crystal's structure and ground state.", "Another structure of this formula, one from the Materials Project in space group Amm2, lies 8 meV per atom below the crystal.", "The gap depends on the magnetic order: on the k-points of the final runs in r²SCAN+U, an order with opposed spins at +12.4 meV per Mn has a gap about 0.4 eV wider than the given order's."]}, "run_times": {"this_property": ["r²SCAN+U single point, 4 runs (spin-polarised): from 18 s (24 atoms, 75 k-points) to 37 s (12 atoms, 150 k-points) on 4 vCPUs (AMD EPYC), summing to 97 s.", "r²SCAN+U single point, 21 runs (24 atoms, spin-polarised): from 8 s (96 k-points) to 25 s (80 k-points) on 16 vCPUs, summing to 5.3 min.", "UppASD, classical Heisenberg Monte Carlo temperature scan with the model's ground state and spin waves (4 spins and 44 couplings per cell, supercells of some thousands of spins): 18 s on 16 vCPUs (Intel Xeon).", "Together these used 97 vCPU-minutes."]}}